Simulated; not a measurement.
{"formula": "Hf2RuSi2", "space_group": "Immm", "property": "relaxed structure and formation energy", "method": {"name": "r²SCAN", "program": "dft", "known_error": "On alloys and other crystals with few anions or none in our tests, it missed measured formation enthalpies by 0.05 eV per atom and volumes by 1.5% on average. Its competing phases and elements may have used any of our builds. Put on one zero, their energies agreed within 0.13 meV per atom in nine of ten, but about one magnetic run in fifty ended in another state."}, "notes": ["A learned potential took the relaxation's first steps, and DFT finished it. No distortion of lower symmetry was looked for, except any that an order of spins or orbitals brings, so the crystal may be unstable against one.", "The values with spin–orbit coupling rest on a further run, with no atom moved. All the others leave it out.", "The hull is built from a list of measured and predicted phases of these elements, in the same method. Most of those were relaxed by a learned potential and then loosely by DFT, which in a few left the potential's cell as it was.", "In our tests the cohesive energies of 22 transition metals missed by 0.4 eV per atom on average, and a compound carries its elements' errors in proportion.", "The states at the Fermi level are averaged over about 0.1 eV.", "The formation energy is relative to hcp Hf, hcp Ru and diamond Si."], "structure": {"cell": {"a": 3.818, "b": 5.228, "c": 8.121}, "sites": [["Hf", "4i", 0, 0, 0.2934], ["Ru", "2b", 0, 0.5, 0.5], ["Si", "4g", 0, 0.2722, 0]], "relaxed_in": "r²SCAN", "before_relaxation": {"source": "a calculated one from the Alexandria database", "space_group": "Immm", "cell": {"a": 3.838, "b": 5.254, "c": 8.146}, "sites": [["Hf", "4i", 0, 0, 0.2933], ["Ru", "2b", 0, 0.5, 0.5], ["Si", "4g", 0, 0.2729, 0]]}}, "values": {"formation_energy_eV_per_atom": -0.901, "energy_above_hull_meV_per_atom": 38, "cohesive_energy_eV_per_atom": 6.57, "band_gap_eV": 0.0, "states_at_fermi_level_per_eV_per_atom": 0.44, "unenhanced_sommerfeld_coefficient_mJ_per_K2_per_mol_of_atoms": 1.05, "density_g_per_cm3": 10.53, "volume_Å3_per_atom": 16.21, "magnetic_order": "none", "formation_energy_with_spin_orbit_eV_per_atom": -0.902, "band_gap_with_spin_orbit_eV": 0.0, "states_at_fermi_level_with_spin_orbit_per_eV_per_atom": 0.45, "dimensions_of_bonding": 3, "is_polar": false, "nearest_neighbours_Å": {"Ru–Si": 2.38, "Hf–Si": 2.78}, "neighbours": {"Hf": "6 Si (2 at 2.78 and 4 at 2.81 Å), 4 Ru (2 at 3.05 and 2 at 3.11 Å) and 5 Hf (4 at 3.31 and 1 at 3.36 Å)", "Ru": "4 Si at 2.38 Å and 8 Hf (4 at 3.05 and 4 at 3.11 Å) [icosahedron]", "Si": "2 Ru at 2.38 Å, 2 Si at 2.38 and 2.85 Å and 6 Hf (2 at 2.78 and 4 at 2.81 Å)"}, "shortest_distances_of_other_pairs_Å": {"Ru–Ru": 3.82}, "lowest_mixture_of_other_formulas": [{"formula": "HfRuSi", "space_group": "Ima2", "share_of_atoms": 0.6, "formation_energy_eV_per_atom": -0.994, "structure_is_from": "the Materials Project"}, {"formula": "HfSi", "space_group": "Pnma", "share_of_atoms": 0.4, "formation_energy_eV_per_atom": -0.857, "structure_is_from": "the Materials Project"}], "energy_above_that_mixture_meV_per_atom": 38}, "notes_on_the_results": {"notes": ["Another structure of this formula, one from OQMD in space group P4/mbm, lies 23 meV per atom below the crystal. That structure has a formation energy of −0.924 eV per atom and 16.2 Å³ per atom, and is listed with 10 atoms in its primitive cell. On its own mesh of k-points, that structure's gap is zero in r²SCAN.", "No lower state came from starting with parallel or opposed spins."]}, "run_times": {"relaxation_and_ground_state": ["The learned potential PET-MAD, first guess at the structure, which DFT may not use (5 atoms): 10 s on 4 vCPUs (AMD EPYC).", "r²SCAN single point, 8 runs: from 8 s (5 atoms, 120 k-points, spin-polarised) to 40 s (10 atoms, 270 k-points, spin-polarised, light settings) on 4 vCPUs, summing to 2.4 min.", "r²SCAN single point, 3 runs (10 atoms, 288 k-points, spin-polarised, light settings): 12 to 29 s each on 16 vCPUs (Intel Xeon), summing to 57 s.", "r²SCAN relaxation (5 atoms, 480 k-points, 6 steps): 16 s on 4 vCPUs (Intel Xeon).", "r²SCAN relaxation (5 atoms, 1,080 k-points, 4 steps): 15 s on 16 vCPUs (Intel Xeon).", "r²SCAN single point with band energies (5 atoms, 576 k-points, bands at 408 k-points): 25 s on 4 vCPUs (AMD EPYC).", "r²SCAN single point with density of states (5 atoms, 288 k-points, 2,304-point k-mesh for the density of states): 21 s on 4 vCPUs (Intel Xeon).", "r²SCAN+SOC single point with density of states (5 atoms, 288 k-points, 2,304-point k-mesh for the density of states): 23 s on 16 vCPUs (Intel Xeon).", "Together these used 40 vCPU-minutes."]}}